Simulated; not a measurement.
{"formula": "ScRhPtGa", "space_group": "I-4m2", "property": "plasma frequency and Fermi velocity", "method": {"name": "r²SCAN", "program": "The DFT code and BoltzTraP2 26.3.1", "known_error": "In our tests on 28 metals, its plasma frequencies missed the measured ones by 13% in the median and were mostly too high, most of all in the magnets Fe and FeSn, at 1.7 and 2.6 times the measured."}, "notes": ["BoltzTraP2 interpolated the bands from 725 irreducible k-points. The sums over the Fermi surface are at 300 K, without spin–orbit coupling. The plasma frequency is Drude's, unscreened. All electrons are taken to have one mean free path λ, which isn't calculated. Correlations that make electrons heavier are left out."], "structure": {"cell": {"a": 4.168, "c": 7.072}, "sites": [["Sc", "2a", 0, 0, 0], ["Rh", "2c", 0, 0.5, 0.25], ["Pt", "2d", 0, 0.5, 0.75], ["Ga", "2b", 0, 0, 0.5]], "relaxed_in": "r²SCAN", "starting_structure": "a calculated one from the Alexandria database"}, "values": {"plasma_frequency_eV": 5.33, "rms_fermi_velocity_1e5_m_per_s": 8.48, "resistivity_times_mean_free_path_1e-16_ohm_m2": 14.8, "lowest_plasma_frequency_eV": 2.65, "highest_plasma_frequency_eV": 8.44, "resistivity_times_mean_free_path_along_best_axis_1e-16_ohm_m2": 6.02, "resistivity_times_mean_free_path_along_worst_axis_1e-16_ohm_m2": 54.8}, "ground_state": {"method": "r²SCAN", "program": "dft", "energy_above_hull_meV_per_atom": 31, "magnetic_order": "none"}, "notes_on_the_results": {"notes": ["The plasma frequency is 2.65 eV in the ab plane and 8.44 along c, with a root mean square of 5.33. On their own k-mesh, these sums have 0.23 states per eV and atom at the Fermi level.", "The resistivity times λ is 54.8 × 10⁻¹⁶ Ω m² in the ab plane and 6.02 along c, with a harmonic mean of 14.8."]}, "run_times": {"this_property": ["r²SCAN single point with band energies, 5 runs (4 atoms, 800 k-points): from 10 s (bands at 114 k-points) to 23 s (bands at 725 k-points) on 4 vCPUs (AMD EPYC), summing to 81 s.", "BoltzTraP2, band interpolation and Boltzmann transport, 3 runs (4 atoms, 4 bands): from 8 s (301 irreducible k-points) to 10 s (725 irreducible k-points) on 4 vCPUs (AMD EPYC), summing to 27 s.", "Together these used 7.2 vCPU-minutes."]}}